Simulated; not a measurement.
{"formula": "Ca5ZnO6", "space_group": "C2/m", "property": "point defect", "of": {"defect": "Ca on Zn's site"}, "method": {"name": "DD-RSH-CAM supercell at one k-point, with the atoms held where r²SCAN left them after a search in PBEsol, and corrected for its size", "program": "VASP 6.6.1, with our DFT code for the band gap and the permittivities, and pydefect 0.10.1 for the correction"}, "notes": ["Charges from +2 to −2 were calculated, in a supercell of 72 atoms whose images lie 10.0 Å apart. There, at one mean-value k-point, away from Γ, VASP relaxed 15 defect structures with PBEsol, and then, with r²SCAN, the best at each charge that the defect held. A relaxation stops, often at its first step in the second functional, once it is predicted to gain under 4 meV more in the first or 8 meV in the second, and that gain is counted. One that runs out of steps may have up to 50 meV left. The size correction (after Kumagai and Oba) uses a static permittivity of 27 to 72 by axis.", "An electron that might trap itself beside it wasn't sought. This Ca has its usual valence at a charge of 0, so at −2 the last electrons may be trapped on the host's atoms beside it. Only the nearest neighbours are listed, so longer bonds may be left out.", "In our tests on nine oxides of Zn, Cd or main-group metals, DD-RSH-CAM's gap was always wider than the measured one, by 0.7 eV on average. So this gap may be too wide, and levels may lie nearer one edge or both than is given.", "The remaining notes are on the crystal's structure and ground state.", "The gap in r²SCAN is typically 20 to 30% too narrow, by our tests."], "caution": "Some of these results are doubtful; see the notes after them.", "values": {"host_band_gap_eV": 6.57, "stable_charges": null, "transition_levels": [{"charges": "+1/0", "above_valence_band_eV": null, "below_conduction_band_eV": null}, {"charges": "0/-2", "above_valence_band_eV": null, "below_conduction_band_eV": null}]}, "structure": {"cell": {"a": 5.769, "b": 10.009, "c": 5.758, "beta": 109.37}, "sites": [["Ca", "2a", 0, 0, 0], ["Ca", "4g", 0, 0.3361, 0], ["Ca", "4h", 0, 0.1672, 0.5], ["Zn", "2d", 0, 0.5, 0.5], ["O", "4i", 0.2589, 0, 0.7417], ["O", "8j", 0.2444, 0.3381, 0.7465]], "relaxed_in": "r²SCAN", "starting_structure": "a calculated one from the Alexandria database"}, "ground_state": {"method": "r²SCAN", "program": "our DFT code", "energy_above_hull_meV_per_atom": 58, "magnetic_order": "none"}, "notes_on_the_results": {"notes": ["VASP then ran DD-RSH-CAM on five of the defect's structures and on the perfect cell, with the atoms held. Those are the states that were stable in r²SCAN or might become so, and the hybrid hasn't tested any other charge. The valence-band top is the perfect cell's highest level, moved by r²SCAN's step from its k-point to the true top, and the gap of 6.6 eV is DD-RSH-CAM's by our DFT code. DD-RSH-CAM's share of exact exchange falls from 100% at short range to 27% at long range, which is the inverse of the crystal's electronic permittivity, and is half way between at 0.3 Å.", "The study in r²SCAN has these doubts. At a charge of −2, but for the move of the conduction-band bottom to HSE06's, electrons are bound hardly more deeply than in the perfect crystal, if at all, and may lie on the host. So that charge isn't counted. A hole traps itself beside it by 0.58 eV, and in the perfect crystal by 0.58 eV, so the defect hardly binds it, and the energy and levels at a charge of +1 aren't counted. Whether a charge more negative than 0 is stable isn't known, since that turns on an energy that this method can't give. The hybrid ran only on its structures, so a level beside a charge of +1 and −2 isn't settled here either.", "As the Fermi level rises through the gap, the defect's charge seems to go from +1 to 0, then −2. (+1/0) isn't settled, and came out 1.37 eV above the valence-band top and 5.19 eV below the conduction-band bottom. (0/−2) isn't settled, and came out 6.04 eV above the valence-band top and 0.53 eV below the conduction-band bottom. It takes more than one electron at once (negative U), and there the charge −1 lies 0.35 eV higher.", "Counting from the valence-band top, the study from r²SCAN's energies, in HSE06's gap of 5.1 eV, has (+1/0) at 0.58 eV; (0/−2) at 4.89 eV. That puts (+1/0) 4.56 eV and (0/−2) 0.25 eV below HSE06's conduction-band bottom. That study's energy at a charge of +1 isn't plain r²SCAN's, whose self-interaction tends to spread a carrier. The trapped hole's energy is taken from its orbital, as calculated in the same structure without that carrier. Not all of that study's levels are settled.", "At a charge of 0, it has 6 O at 2.37 Å, where Zn had 6 O at 2.27 to 2.30 Å. At a charge of +1, with one unpaired electron and 74% of the atoms' spin on one O, it has 6 O at 2.35 to 2.39 Å, where Zn had 6 O at 2.27 to 2.30 Å. At a charge of −2, it has 6 O at 2.37 Å, where Zn had 6 O at 2.27 to 2.30 Å.", "At a charge of +2, DD-RSH-CAM leaves a force of 1.0 eV/Å, net of any in the perfect cell, on an atom of a localised state that misses being stable by 0.12 eV, so that state might gain up to some tenths of an eV by relaxing. With self-interaction taken out, the study in r²SCAN traps a hole 0.58 eV from the valence-band top, at a charge of +1. Methods can differ by half an eV or more on such a carrier, even on one structure."], "on_the_method": {"known_error": "This sort of defect wasn't checked systematically, but donors' levels deeper than 0.1 eV were 0.4 eV from measured ones on average, and anion vacancies' 0.2 eV."}}, "run_times": {"this_property": ["Our DFT code, r²SCAN DFPT permittivity and Born charges with their ground state (12 atoms, 4×4×4 k-mesh, further k-points of its own for the field's response): 17 s on 16 vCPUs (AMD EPYC).", "Our DFT code, RPA@r²SCAN dielectric matrix at one q-point with its ground state (12 atoms, 5 k-points, 654 empty bands, 150 eV screening cutoff): 7 s on 16 vCPUs (AMD EPYC).", "Our DFT code, DD-RSH-CAM single point (12 atoms, 36 k-points): 29 s on 16 vCPUs (AMD EPYC).", "Our DFT code, DD-RSH-CAM's screened stand-in single point with band energies (12 atoms, 36 k-points, bands at 4 k-points): 54 s on 16 vCPUs (AMD EPYC).", "Our DFT code, r²SCAN single point (12 atoms, 4×4×4 k-mesh): 4 s on 4 vCPUs (AMD EPYC 9R45).", "Our DFT code, HSE06 single point with band energies (12 atoms, 36 k-points, bands at 4 k-points): 48 s on 16 vCPUs (AMD EPYC).", "Our DFT code, r²SCAN single point with band energies (12 atoms, 5×5×5 k-mesh, bands at 4 k-points): 12 s on 4 vCPUs (AMD EPYC).", "Our DFT code, r²SCAN DFPT Γ-point phonons, permittivity and Born charges with their ground state (12 atoms, 4×4×4 k-mesh, further k-points of its own for the field's response): 31 s on 16 vCPUs (AMD EPYC).", "pydefect, finite-size charge corrections, 22 runs: 2 to 3 s each on 4 vCPUs, summing to 47 s.", "Its runs, timed or not, include those on the perfect crystal, and the semilocal search for the defect's structures."]}}